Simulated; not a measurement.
{"formula": "KAuSe2", "space_group": "P4/mbm", "property": "Bader charges", "method": {"name": "r²SCAN+rVV10, with Bader's analysis of the density", "program": "our DFT code", "known_error": "In our tests on over 100 crystals, our DFT code's and VASP's mean charges of an element differed by 0.01 e in the median, and by about 0.3 e at most, in perchlorates, where our DFT code's match a calculation with all the electrons."}, "notes": ["A Bader charge is not an oxidation state: in a salt it's usually smaller, and in an alloy it also counts how the atoms share the space.", "Our own script averages the atoms' charges, and gives any maximum of the density on a bond between two like atoms of a non-metal or metalloid to those atoms.", "The values leave out spin–orbit coupling."], "caution": "The crystal's structure or ground state is in some doubt; see the notes after the results.", "values": {"mean_charges_e": {"K": 0.81, "Au": 0.1, "Se": -0.46}, "mean_basin_volumes_Å3": {"K": 20.5, "Au": 24.6, "Se": 31.2}}, "structure": {"cell": {"a": 7.643, "c": 3.679}, "sites": [["K", "2a", 0, 0, 0], ["Au", "2d", 0, 0.5, 0], ["Se", "4h", 0.155, 0.655, 0.5]], "relaxed_in": "r²SCAN+rVV10", "starting_structure": "a measured one from the Crystallography Open Database"}, "ground_state": {"method": "r²SCAN+rVV10", "program": "our DFT code", "energy_above_hull_meV_per_atom": 0, "magnetic_order": "none"}, "notes_on_the_results": {"notes": ["The remaining notes are on the crystal's structure and ground state.", "Learned potentials relaxed some other structures of this formula and put them higher, and DFT didn't calculate them, so one may still be lower.", "At its size, the gap in r²SCAN+rVV10 is typically 20 to 40% too narrow, by our tests, and can be under half the real one."]}, "run_times": {"this_property": ["Our DFT code, r²SCAN+rVV10 single point with Bader charges (8 atoms, 180 k-points): 18 s on 4 vCPUs (AMD EPYC)."]}}